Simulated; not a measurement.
{"material": "amorphous Ge₁₉Se₄₇S₂₂Te₁₂", "nominal_atomic_percent": {"Ge": 19.0, "S": 22.0, "Se": 47.0, "Te": 12.0}, "how_its_cells_were_made": "A learned potential (a NEP) cooled 6 melts of about 100 atoms (starting temperature 1200 K) at 0.7 K/ps, under 0.3 GPa, and another, PET-MAD, annealed them. VASP, in r²SCAN+rVV10 without spin, then relaxed each glass's atoms and volume at 0 K. The melts were cooled under a load, which was chosen to bring six trial glasses near their measured densities. So fast a quench leaves more disorder than a real glass has, and the composition may really crystallise or unmix.", "cell": "Number 1 of 6. One cell's values scatter about the glass's.", "atoms_in_the_cell": {"Ge": 19, "S": 22, "Se": 47, "Te": 12}, "structure": {"method": "A learned potential's quench, last relaxed in r²SCAN+rVV10 by our DFT code.", "cubic_cell_side_angstrom": 14.503, "positions_angstrom": {"Ge": [[4.14, 13.2, 1.04], [7.34, 8.27, 1.89], [7.8, 5.06, 7.84], [3.47, 0.54, 11.02], [10.33, 7.22, 7.48], [14.06, 13.72, 4.85], [13.5, 10.13, 0.8], [12.16, 6.19, 10.65], [6.64, 13.1, 6.12], [4.6, 4.77, 7.47], [4.99, 12.85, 8.7], [5.42, 1.34, 0.48], [1.34, 11.95, 3.09], [2.17, 6.69, 6.32], [0.46, 8.47, 12.32], [11.57, 12.29, 13.06], [7.62, 6.53, 13.96], [8.8, 6.88, 10.58], [13.62, 11.13, 10.29]], "S": [[10.61, 7.26, 11.85], [12.53, 2.58, 10.11], [3.26, 14.21, 8.95], [12.0, 6.06, 8.44], [3.7, 11.54, 14.09], [6.04, 6.43, 7.93], [7.18, 3.06, 7.11], [12.48, 13.3, 8.26], [8.71, 4.77, 9.86], [3.27, 0.74, 0.6], [6.99, 13.74, 8.27], [11.67, 3.97, 2.57], [2.58, 5.4, 8.1], [9.29, 5.63, 6.3], [5.44, 14.4, 11.91], [11.99, 9.63, 2.4], [0.92, 10.54, 11.51], [5.06, 11.45, 10.48], [13.33, 12.17, 14.42], [0.26, 4.17, 4.17], [5.91, 6.87, 0.84], [13.88, 13.33, 9.81]], "Se": [[8.85, 8.46, 8.83], [6.18, 1.83, 12.73], [10.89, 12.85, 3.13], [9.55, 1.03, 8.52], [6.26, 0.49, 4.73], [11.68, 13.78, 5.12], [1.53, 14.2, 12.14], [2.59, 7.95, 13.27], [8.24, 11.59, 5.25], [4.74, 4.33, 5.12], [3.66, 12.42, 3.22], [0.23, 0.88, 6.41], [13.71, 4.57, 14.01], [2.55, 5.61, 13.41], [14.47, 6.81, 10.71], [12.79, 3.17, 4.31], [11.25, 8.69, 5.88], [1.26, 5.01, 0.74], [5.68, 3.19, 1.91], [0.54, 1.82, 12.52], [11.61, 4.02, 11.5], [5.41, 2.81, 8.54], [4.57, 11.97, 6.56], [3.13, 5.87, 4.29], [11.52, 10.74, 11.26], [6.43, 13.8, 1.1], [7.92, 7.85, 4.14], [4.8, 9.44, 9.64], [11.82, 0.05, 12.38], [11.74, 10.55, 7.2], [9.3, 7.73, 0.61], [3.45, 2.92, 10.87], [8.18, 4.25, 13.65], [8.42, 13.04, 12.39], [13.16, 8.33, 13.81], [1.22, 10.05, 1.63], [10.42, 13.26, 8.95], [6.71, 10.53, 1.7], [14.35, 7.04, 6.24], [9.5, 11.89, 14.15], [0.15, 13.93, 2.56], [0.32, 8.11, 4.13], [6.94, 7.49, 11.89], [1.65, 2.63, 3.39], [0.55, 11.59, 5.28], [3.18, 8.84, 6.31], [13.7, 9.75, 8.36]], "Te": [[6.62, 9.53, 5.49], [2.43, 9.64, 8.61], [11.46, 2.44, 7.92], [2.51, 1.65, 5.57], [8.18, 3.51, 1.62], [5.91, 10.66, 13.79], [9.69, 0.41, 2.11], [0.93, 2.89, 10.25], [12.82, 7.38, 2.77], [12.51, 2.69, 0.68], [8.66, 1.35, 4.48], [9.39, 0.84, 12.72]]}}, "density": {"method": "The volume that VASP's r²SCAN+rVV10 gave after the learned potential's quench.", "known_error": "It was about 4% under the measured density in 32 chalcogenide glasses and films.", "g_per_cm3": 3.99}, "thermal_conductivity": {"method": "Calculated by the harmonic theory of Allen and Feldman, in r²SCAN+rVV10 without spin, by our plane-wave PAW DFT code. That relaxed the cell's atoms again at its volume, to 0.003 eV/Å, and found its force constants by perturbation theory, at 300 eV and Γ. They were interpolated to 4×4×4 wavevectors, with the long-ranged forces of the Born charges. A mode's diffusivity sums its couplings to the others by the heat flux, and we gave that sum's delta function a Gaussian's standard deviation of 0.43 meV, which is four spacings of the lower half of the modes. The modes have Bose–Einstein statistics, and the structure is frozen at every temperature. Anharmonicity, the long free paths of sound waves, any electrons' heat and a film's interfaces are left out.", "known_error": "It usually reads low, and it failed its check on changes. For about 35 chalcogenide glasses and films at room temperature, it gave a median of about 0.75 of the measured value, and 0.6 to 1.15 for eight in ten. Most bulk selenides read about 0.7, as did Ge₂Sb₂Te₅, the best-measured film, while one laboratory's films and two Te-rich glasses mostly read high. It followed the changes among bulk Ge–Ga–Se glasses, but among like tellurides it did worse than assuming none. Other temperatures are unchecked, and many such glasses soften or crystallise below 600 K.", "at_300_k_w_per_m_k": 0.119, "along_x_y_and_z_at_300_k_w_per_m_k": [0.117, 0.12, 0.12], "by_temperature_w_per_m_k": {"100 K": 0.109, "150 K": 0.114, "200 K": 0.117, "250 K": 0.118, "300 K": 0.119, "400 K": 0.12, "500 K": 0.12, "600 K": 0.12}}, "dielectric_response": {"method": "Perturbation theory in r²SCAN+rVV10 by our DFT code, on one shifted k-point, with the ions' part from the harmonic modes at Γ. One soft mode can dominate that part in a cell.", "known_error": "These weren't checked against measurements, and defect levels in a quenched cell's gap can inflate them. In 99 chalcogenide cells the electronic constant was a median 6% above that of a method in VASP, and the static one 9%.", "electronic_dielectric_constant": 6.3, "static_dielectric_constant": 8.4, "mean_born_charges_e": {"Ge": 2.51, "S": -1.24, "Se": -0.64, "Te": 0.81}}, "run_times": ["r²SCAN+rVV10 relaxation, perturbation theory with a field and Allen–Feldman sums in our DFT code (100 atoms): 912 s on 16 vCPUs (AMD EPYC)."]}